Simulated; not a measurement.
{"formula": "Y5Ge3", "space_group": "P6_3/mcm", "property": "phonon-limited electrical resistivity", "method": {"name": "Harmonic phonons and their coupling to the electrons by linear response in r²SCAN, without spin–orbit coupling, and then the Boltzmann equation, whose result our own script scales to the converged plasma energy", "program": "dft", "known_error": "In our tests it gave 0.35 to 1.6 times the measured resistivities of 37 compounds, and typically 0.85 times."}, "notes": ["The mesh of phonons stands for a supercell 13 Å wide. The electrons' smearing of 0.4 eV, with which the phonons were calculated, can hide a weak charge-density wave. For the sums over the Fermi surface, the phonons and their coupling were interpolated onto a much denser mesh.", "The resistivity that is given without an axis is the inverse of the conductivity's mean over directions, the mean free path is a mean too, and the plasma energy a root mean square.", "In our tests on 20 superconductors, λ in r²SCAN was typically 1.5 times the value inferred from experiment."], "caution": "Some of these results are doubtful; see the notes after them.", "values": {"resistivity_300K_microohm_cm": 130, "resistivity_by_axis_300K_microohm_cm": {"a": 130, "c": 120}, "resistivity_rise_300K_percent_per_K": 0.35, "resistivity_77K_microohm_cm": 22, "resistivity_of_8nm_wire_along_best_of_three_axes_300K_microohm_cm": 150, "current_weighted_mean_free_path_300K_nm": 4.0, "drude_lifetime_300K_fs": 14, "electronic_thermal_conductivity_by_wiedemann_franz_300K_W_per_m_K": 5.9, "plasma_energy_eV": 1.7, "plasma_energy_by_axis_eV": {"a": 1.6, "c": 1.8}, "root_mean_square_fermi_speed_1e6_m_per_s": 0.23, "states_of_both_spins_at_fermi_level_per_eV_per_atom": 0.51, "electron_phonon_coupling_lambda": 0.28, "transport_electron_phonon_coupling": 0.32, "phonon_energy_below_which_half_of_the_transport_coupling_lies_meV": 14, "phonon_energy_below_which_half_of_the_resistivity_at_77K_lies_meV": 12}, "measured": ["Measured: resistivity 130 μΩ cm (298 K)."], "structure": {"cell": {"a": 8.497, "c": 6.441}, "sites": [["Y", "4d", "1/3", "2/3", 0], ["Y", "6g", 0.2429, 0, 0.25], ["Ge", "6g", 0.607, 0, 0.25]], "relaxed_in": "r²SCAN", "starting_structure": "a calculated one from the Materials Project"}, "ground_state": {"method": "r²SCAN", "program": "dft", "energy_above_hull_meV_per_atom": 0, "magnetic_order": "none"}, "notes_on_the_results": {"notes": ["In μΩ cm, the resistivity is 1207 times the transport coupling, λ_tr, over the square of the plasma energy in eV, times 0.97 for how fully 300 K excites the phonons, and times 0.90 for the rest: the current favours the states that scatter least, and the bands change within kT of the Fermi level. The rise with temperature and the value at 77 K are by Ziman's formula, which at 77 K lay 10 to 80% above the full Boltzmann equation in our tests.", "The wire is a square one along c, the best of three directions at right angles, whose walls scatter every electron diffusely. Wires in other directions may differ: in our two tests on cubic metals, they gave up to 7% more in NiAl, and about twice as much in ReO₃.", "The mean free path isn't scaled to the converged plasma energy, and its convergence with the mesh for the Fermi surface wasn't checked. With an eighth of the points on the mesh for the Fermi surface, the resistivity comes out 4% higher, and changes by up to 5% along single directions, and the wire's differs by 9%. The full mesh's density of states is within 3% of the converged one. The phonons' own mesh wasn't refined."]}, "run_times": {"this_property": ["r²SCAN single point, 2 runs (16 atoms): 9 s (36 k-points) and 28 s (288 k-points) on 4 vCPUs (AMD EPYC).", "r²SCAN relaxation (16 atoms, 150 k-points, 2 steps): 9 s on 16 vCPUs (AMD EPYC).", "r²SCAN DFPT electron–phonon coupling with its ground state, Boltzmann resistivity and Eliashberg equations (16 atoms, 6×6×6 k-mesh, 2×2×2 q-mesh, 14×14×14 fine k- and q-mesh): 1.9 h on 60 vCPUs (AMD EPYC).", "Together these used 116 vCPU-hours."]}}